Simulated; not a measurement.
{"formula": "ScMg3", "space_group": "P6_3/mmc", "property": "optical response and colour of a metal", "method": {"name": "r²SCAN", "program": "dft", "known_error": "In our tests on 21 metals, its reflectance near 633 nm missed the measured one by 4 percentage points in the median, but by 19 to 28 in copper, TiN and AuAl₂, and in an earlier test by 38 in VN."}, "notes": ["The spectrum is that of independent particles, without local fields or spin–orbit coupling. The free electrons' damping isn't calculated, but taken as 0.1 eV. The transitions between bands are smeared by 0.1 eV, and their lifetimes, which would smooth peaks and dips, are left out.", "A reflectance is a flat surface's at normal incidence, and the colour is that of its mirror reflection in daylight. They and ε are means over polarisations. The film is free-standing and has that mean ε, and the sunlight is AM1.5G. The sphere is far smaller than the wavelength, and a value for a range is a mean over photon energy. The dip is the lowest clear local minimum from 390 to 750 nm, and its place is only rough.", "The lowest plasmon is taken as the first energy at which ε₁ rises through zero with an ε₂ under 2, or under 5 if that zero is sharp. The strongest peak of energy loss can lie far higher. Over 8 eV ε₁ often grazes zero, so the plasmon can be many eV wide, and another zero could have counted. Its energy hasn't been tested against measurement."], "values": {"unscreened_plasma_energy_of_free_electrons_eV": 4.21, "least_unscreened_plasma_energy_over_polarisations_eV": 4.14, "polarisation_of_plasmon_and_onset": "none, as they are those of the mean ε", "lowest_plasmon_eV": 11.53, "interband_onset_eV": null, "reflectance_percent": {"450 nm": 52, "550 nm": 59, "633 nm": 66, "650 nm": 66}, "permittivity_at_633_nm": {"ε1": -10, "ε2": 15}, "dip_in_reflectance": {"wavelength_nm": 430, "reflectance_percent": 51}, "interband_ε2": {"0.5 eV": 67, "0.75 eV": 50, "1 eV": 31, "1.25 eV": 26, "1.5 eV": 26, "2 eV": 14, "3 eV": 12, "5 eV": 4.1}, "plasmonic_quality_−ε1/ε2_at_633_nm": 0.69, "colour_CIELAB": {"L*": 81, "a*": 4, "b*": 6, "C*": 7}, "sunlight_absorbed_by_an_opaque_piece_percent": 35, "daylight_through_a_10_nm_film_percent": 32, "width_of_hyperbolic_range_eV": 0.0, "absorption_of_a_small_sphere_in_water_um2_per_um3": {"400 to 700 nm": 20, "700 to 1350 nm": 5.2}, "mean_interband_ε2_from_800_to_2500_nm": 38}, "structure": {"cell": {"a": 6.433, "c": 5.092}, "sites": [["Sc", "2c", "1/3", "2/3", 0.25], ["Mg", "6h", 0.8336, 0.6672, 0.25]], "relaxed_in": "r²SCAN", "starting_structure": "a calculated one from the Alexandria database"}, "ground_state": {"method": "r²SCAN", "program": "dft", "energy_above_hull_meV_per_atom": 0, "magnetic_order": "none"}, "notes_on_the_results": {"notes": ["The free electrons' plasma energy is 4.21 eV (4.2 across c and 4.1 along c). With the transitions between bands, the lowest plasmon lies at 11.53 eV, where the mean ε₁ rises through zero and ε₂, with the free electrons' part, is 0.11.", "Up to 8 eV, the mean ε₂ of the transitions between bands has a local peak of 9.0 at 4.4 eV. It is already over 1 at 0.3 eV, the lowest energy that is looked at, so no onset is given. A clear window, in which it stays under 1 just above the plasmon, is looked for only where the plasmon lies under 5 eV.", "At 633 nm, by axis, ε is −7.3 + 16i across c and −16 + 13i along c. Depending on the polarisation, it reflects 61% across c and 75% along c, a contrast of 15 points by the unrounded values.", "Between 0.5 and 5 eV, a small sphere of it in water absorbs with its most prominent peak at 4.06 eV, where its cross-section for each volume is 88 μm² per μm³ and ε is −3.0 + 4.0i for the polarisation that absorbs most. The sphere's plasmon needs ε₁ near −3.5 and a small ε₂.", "The remaining notes are on the crystal's structure and ground state.", "The crystal's relaxation began in space group Cmcm with 8 atoms in the primitive cell, and ended within 0.03 Å of the higher symmetry of space group P6_3/mmc."]}, "run_times": {"this_property": ["r²SCAN single point with independent-particle optics (8 atoms, 336 k-points, 168-point k-mesh for the optics, 106 bands, k·p interpolation between the k-points): 61 s on 4 vCPUs (Intel Xeon)."]}}